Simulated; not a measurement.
{"formula": "Lu3NbO7", "space_group": "P-1", "property": "dielectric response", "method": {"name": "r²SCAN perturbation theory, at 0 K", "program": "dft", "known_error": "In our tests against measurements, in r²SCAN, electronic permittivities under 5, in transition metals' compounds, were typically 10% off (4 crystals), and static ones over 40 were from 6 to 130% too high, the largest worst (8, mostly measured at room temperature)."}, "notes": ["The indices and the reflectance, at normal incidence, hold well below the gap and above the vibrations, and the polarisability is by Clausius and Mossotti's relation. A single permittivity is a mean over directions, and the single index and the reflectance follow from the mean electronic permittivity. The principal indices are listed lowest first, and the birefringence is their spread.", "Tensors have x along a and y in the plane of a and b, and a Born tensor is that of the atom at its site's listed position, with a row for each direction of the field. An element's sites are numbered in the structure's order.", "The listed frequencies are harmonic, at Γ and transverse, with each degenerate set given once. Stability away from Γ wasn't calculated.", "The remaining notes are on the crystal's structure and ground state.", "In a wide-gap oxide of Ti, V, Nb, Ta, Mo or W, the gap in r²SCAN is typically 0 to 15% below the measured edge of absorption, by our tests."], "structure": {"cell": {"a": 6.228, "b": 6.35, "c": 7.438, "alpha": 73.33, "beta": 89.55, "gamma": 82.2}, "sites": [["Lu", "2i", 0.2651, 0.4609, 0.3851], ["Lu", "2i", 0.2675, 0.4527, 0.8953], ["Lu", "2i", 0.4539, 0.993, 0.749], ["Nb", "1a", 0, 0, 0], ["Nb", "1b", 0, 0, 0.5], ["O", "2i", 0.0729, 0.6614, 0.1104], ["O", "2i", 0.0789, 0.6765, 0.5447], ["O", "2i", 0.0963, 0.9482, 0.7641], ["O", "2i", 0.2937, 0.0687, 0.0204], ["O", "2i", 0.2948, 0.0742, 0.4467], ["O", "2i", 0.4441, 0.3463, 0.6661], ["O", "2i", 0.4632, 0.36, 0.1592]], "relaxed_in": "r²SCAN", "starting_structure": "a guess, made by putting other elements into another crystal's structure, and relaxing or resizing it with learned potentials"}, "values": {"static_permittivity": 49.6, "electronic_permittivity": 4.57, "ionic_permittivity": 45.0, "refractive_index": 2.14, "principal_refractive_indices": [2.099, 2.131, 2.18], "birefringence": 0.081, "reflectance_below_the_gap": 0.131, "electronic_polarisability_Å3_per_formula_unit": 18.1, "static_permittivity_tensor": [[22.3, 5.0, 0.2], [5.0, 79.9, 0.7], [0.2, 0.7, 46.5]], "electronic_permittivity_tensor": [[4.53, 0.15, -0.05], [0.15, 4.65, 0.01], [-0.05, 0.01, 4.52]], "born_charges_e": [{"site": "Lu1", "mean": 3.89, "tensor": [[3.75, 0.17, -0.11], [-0.06, 3.91, 0.06], [-0.07, 0.03, 3.99]]}, {"site": "Lu2", "mean": 3.78, "tensor": [[3.81, 0.59, -0.13], [0.44, 3.86, 0.08], [-0.05, 0.13, 3.67]]}, {"site": "Lu3", "mean": 3.9, "tensor": [[4.1, -0.52, 0.13], [-0.28, 3.95, -0.12], [0, -0.14, 3.64]]}, {"site": "Nb1", "mean": 7.16, "tensor": [[7.03, 0.5, -0.61], [0.46, 7.1, 0.2], [-1.41, 0.8, 7.34]]}, {"site": "Nb2", "mean": 7.22, "tensor": [[6.86, 0.61, 0.2], [0.99, 7.24, 0.26], [0.98, -0.27, 7.55]]}, {"site": "O1", "mean": -2.64, "tensor": [[-2.06, 0.2, -0.19], [0.02, -3.53, 0.6], [-0.1, 0.74, -2.33]]}, {"site": "O2", "mean": -2.71, "tensor": [[-1.93, 0.37, 0.08], [0.14, -4.18, 0.24], [0.08, 0.13, -2.0]]}, {"site": "O3", "mean": -2.97, "tensor": [[-2.07, 0.1, 0.03], [0.09, -1.73, -1.14], [0.04, -1.19, -5.12]]}, {"site": "O4", "mean": -2.67, "tensor": [[-3.91, -0.59, -0.13], [-0.6, -2.02, 0.02], [-0.33, -0.1, -2.08]]}, {"site": "O5", "mean": -2.67, "tensor": [[-3.84, -0.29, 0.38], [-0.27, -1.99, -0.11], [0.6, -0.03, -2.19]]}, {"site": "O6", "mean": -2.52, "tensor": [[-2.27, -0.26, 0.06], [-0.14, -2.73, 0.1], [0.1, 0.05, -2.58]]}, {"site": "O7", "mean": -2.57, "tensor": [[-2.54, -0.33, 0.08], [-0.06, -2.73, 0.05], [-0.05, 0.12, -2.43]]}], "infrared_active_frequencies_cm-1": [40, 61, 83, 96, 103, 123, 126, 146, 166, 187, 200, 204, 227, 246, 266, 271, 291, 311, 327, 348, 355, 357, 371, 387, 430, 475, 480, 524, 541, 571, 579, 640, 653], "permittivity_that_each_adds": [11.5, 3.82, 3.33, 1.49, 0.53, 4.44, 3.93, 1.12, 0.84, 1.18, 0.4, 1.66, 2.15, 1.06, 1.65, 0.31, 0.86, 0.59, 0.49, 0.7, 0.51, 0.23, 0.02, 0.95, 0.15, 0.23, 0.19, 0.04, 0.14, 0.13, 0.14, 0.16, 0.08], "other_optical_frequencies_cm-1": [83, 87, 110, 119, 123, 127, 142, 163, 171, 197, 255, 283, 293, 306, 349, 360, 385, 392, 396, 429, 452, 470, 490, 516, 556, 608, 666, 673, 767, 878], "highest_polar_longitudinal_frequency_cm-1": 756}, "ground_state": {"method": "r²SCAN", "program": "dft", "energy_above_hull_meV_per_atom": 27, "magnetic_order": "none"}, "notes_on_the_results": {"notes": ["Of the 45.0 that the ions add to the mean permittivity, 11.5 comes from the vibration at 40 cm⁻¹ (kinetic energy 59% Lu, 21% O and 20% Nb), 4.44 from that at 123 cm⁻¹ (50% Lu, 37% O and 13% Nb) and 3.93 from that at 126 cm⁻¹ (56% Lu and 35% O). The polar vibrations' mean frequency, weighted by what each adds and taken over inverse squares, is 68 cm⁻¹.", "The lowest optical vibration's kinetic energy is 59% Lu, 21% O and 20% Nb, and the highest one's 100% O.", "The structure's symmetry forbids piezoelectricity."]}, "run_times": {"this_property": ["r²SCAN DFPT Γ-point phonons, permittivity and Born charges with their ground state (22 atoms, 36 k-points, further k-points of its own for the field's response): 2.0 min on 16 vCPUs (AMD EPYC).", "r²SCAN DFPT Γ-point phonons with their ground state (22 atoms, 144 k-points): 3.9 min on 16 vCPUs (AMD EPYC).", "Together these used 93 vCPU-minutes."]}}